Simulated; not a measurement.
{"material": "Hf0.5Zr0.5O2 with Ca on 6.25% of the cation sites and compensating vacancies on 3.12% of the O sites, as a (001) film at 0% biaxial strain", "wanted": "its permittivity, stiffness and piezoelectric constants", "series": ["Hf0.5Zr0.5O2 with n Ca on cation sites and n anion vacancies, in a cell of 32 formula units, as a (001) film at 0% strain: the number n changes", "Hf0.5Zr0.5O2 with 2 X on cation sites and 2 anion vacancies, in a cell of 32 formula units, as a (001) film at 0% strain: the element X changes", "Fluorite oxides with 2 Ca on cation sites and 2 anion vacancies, in a cell of 32 formula units, as a (001) film at 0% strain: the host changes", "Hf0.5Zr0.5O2 with 2 Ca on cation sites and 2 anion vacancies, in a cell of 32 formula units, as a (001) film: the strain changes"], "method": "Plane-wave PAW DFT in our DFT code, at 0 K, in a neutral periodic cell of 32 formula units, Hf15Zr15Ca2O62, with a smooth cutoff centred at 570 eV (510 in HSE06). Structures were searched with the learned potential PET-MAD, and relaxed on the forces of r²SCAN+rVV10. The cations are in one fixed quasi-random arrangement. Vacancies and guest anions are on the lowest sites that a search of each stress-free phase found. The search for the tetragonal phase leans against forms in which Hf and Zr lose their eighth bond, so such a form can lie lower. The film is a bulk cell with no surfaces, whose plane is held at this strain from the same composition's stress-free polar phase (positive is tensile). It can stretch and shear out of that plane. The other phases are clamped to that plane, each in the lowest of the orientations that fit it best. One that wasn't found may last in an orientation that fits less well. Values in r²SCAN, PBEsol and LDA are each relaxed again in that functional, on its own lattice. Gaps are between the last filled and the first empty level on four k-points that include Γ, after a search for lower electronic states, and HSE06's are on the r²SCAN+rVV10 structures. Optical permittivities and Born charges are by perturbation theory, on k-points that our DFT code refines. The ions' harmonic response, the stiffness and the Berry phases are by finite differences on the k-point (¼, ¼, ¼).", "definitions": "Permittivities are relative and at fixed strain, stiffnesses are at fixed field, and piezoelectric constants are the proper ones. All are those of one domain, with no part from moving walls, hopping defects or a change of phase. Axes 1, 2 and 3 are x, y and z, which lie along or near each cell's a, b and c. In the polar phase a is the long axis, and c points along the polarisation as counted from the fluorite structure. The tetragonal phase has a cell like the fluorite's, and its fourfold axis is that of its largest shift, which is usually a. d33f is along the normal of the film, with the plane across it clamped. A mean is a third of the trace. Stiffnesses are the slopes of the stress in the strained state, and C13 is that of σ3. The effective polar frequency is that at which one vibration with all the Born charges' strength would give the ions' part of the permittivity. The shifts are means along axis 3, for a field or a strain along it, and linearity is tested only there. Coordinations are Hoppe's effective ones.", "known_errors": ["Mean errors of r²SCAN+rVV10 against measurements at room temperature, with marks that were set beforehand: monoclinic and polar fluorites' static permittivity, 17% on 4 values (mark 25%); bulk yttria-stabilised zirconia's static permittivity, 21% on 4 values (mark 20%) and 44% on 1 change with doping, which misses; doped tetragonal and cubic films' static permittivity, 41% on 6 values (mark 25%), which misses; yttria-stabilised zirconia's optical permittivity, 9% on 1 value (mark 10%).", "For HfO2 and its alloys alone, the sizes were off by these amounts: static permittivity −31 to +145% (8 values).", "For ZrO2 and its alloys alone, the sizes were off by these amounts: static permittivity −11 to +27% (6 values); optical permittivity +9% (1 value).", "Laboratories differ by up to about half on these permittivities. Stiffnesses, piezoelectric constants, strained films and uncompensated vacancies weren't checked against measurements.", "Against denser k-meshes, in one or two doped cells, the semilocal permittivities, stiffnesses and e33 moved by 0.2% at most, and the shears' e by under 2%, but the one k-point splits tetragonal HfO2's two equal principal values by up to 6%.", "In 16 polar cells VASP, along our DFT code's patterns of shifts, differed on average by 2.9% in the ions' part of ε33, 3.7% in e33 and 0.6% in C33.", "In 3 doped hafnias, the standard deviation between two or three quasi-random arrangements was 0 to 2% in the monoclinic phase's mean static permittivity, 1 to 5% in the polar one's, 18 to 39% in the tetragonal one's and 7 to 43% in e33.", "In 5 doped zirconias, the standard deviation between two or three quasi-random arrangements was 0 to 1% in the monoclinic phase's mean static permittivity, 1 to 10% in the polar one's, 2 to 7% in the tetragonal one's and 3 to 32% in e33."], "doubts": ["Some of these results are doubtful; see the notes after them."], "phases": {"polar orthorhombic (Pca2₁)": {"mean_static_permittivity": {"r²SCAN+rVV10": 22.8, "r²SCAN": 23.4, "PBEsol": 24.0, "LDA": 22.8}, "static_permittivity_normal_to_the_film": {"r²SCAN+rVV10": 25.1, "r²SCAN": 25.7, "PBEsol": 25.9, "LDA": 25.1}, "static_permittivity_11_22_33": {"r²SCAN+rVV10": [19.9, 23.2, 25.1], "r²SCAN": [20.5, 24.1, 25.7], "PBEsol": [21.1, 24.9, 25.9], "LDA": [19.9, 23.5, 25.1]}, "mean_optical_permittivity": {"r²SCAN+rVV10": 4.76, "r²SCAN": 4.73, "PBEsol": 5.17, "LDA": 5.18}, "e33_C_per_m2": {"r²SCAN+rVV10": -1.2, "r²SCAN": -1.02, "PBEsol": -1.11, "LDA": -1.3}, "e31_C_per_m2": {"r²SCAN+rVV10": -0.91, "r²SCAN": -1.16, "PBEsol": -0.9, "LDA": -0.46}, "e32_C_per_m2": {"r²SCAN+rVV10": -1.56, "r²SCAN": -1.52, "PBEsol": -1.46, "LDA": -1.46}, "e15_C_per_m2": {"r²SCAN+rVV10": -0.14, "r²SCAN": -0.21, "PBEsol": -0.15, "LDA": -0.04}, "e24_C_per_m2": {"r²SCAN+rVV10": 0.6, "r²SCAN": 0.58, "PBEsol": 0.63, "LDA": 0.67}, "d33f_pm_per_V": {"r²SCAN+rVV10": -3.22, "r²SCAN": -2.73, "PBEsol": -3.08, "LDA": -3.44}, "C11_C22_C33_GPa": {"r²SCAN+rVV10": [359, 371, 375], "r²SCAN": [342, 370, 376], "PBEsol": [344, 357, 362], "LDA": [373, 376, 378]}, "C23_C13_C12_GPa": {"r²SCAN+rVV10": [127, 118, 147], "r²SCAN": [126, 109, 137], "PBEsol": [125, 116, 142], "LDA": [134, 134, 162]}, "C44_C55_C66_GPa": {"r²SCAN+rVV10": [84, 77, 108], "r²SCAN": [83, 73, 104], "PBEsol": [79, 72, 103], "LDA": [82, 79, 110]}, "gap_eV": {"r²SCAN+rVV10": 3.95, "r²SCAN": 4.03, "PBEsol": 3.55, "LDA": 3.52, "HSE06": 5.1}, "lattice_constants_A": {"r²SCAN+rVV10": [5.257, 5.045, 5.104], "r²SCAN": [5.272, 5.056, 5.118], "PBEsol": [5.249, 5.039, 5.097], "LDA": [5.201, 5.002, 5.055]}, "what_explains_them_in_r²SCAN+rVV10": {"angles_deg": [89.8, 90.1, 90.0], "volume_per_cation_site_A3": 33.84, "density_g_per_cm3": 7.848, "by_element": {"Ca": {"coordination": 5.9, "bond_A": 2.308, "bader_charge_e": 1.58, "mean_born_charge_e": 2.54, "shift_against_O_pm_per_MV_per_cm": 0.96, "shift_against_O_pm_per_percent_of_strain": -1.71}, "Hf": {"coordination": 6.6, "bond_A": 2.125, "bader_charge_e": 2.72, "mean_born_charge_e": 5.18, "shift_against_O_pm_per_MV_per_cm": 0.84, "shift_against_O_pm_per_percent_of_strain": -0.93}, "Zr": {"coordination": 6.5, "bond_A": 2.139, "bader_charge_e": 2.68, "mean_born_charge_e": 5.27, "shift_against_O_pm_per_MV_per_cm": 0.93, "shift_against_O_pm_per_percent_of_strain": -0.92}, "O": {"coordination": 3.4, "bond_A": 2.136, "bader_charge_e": -1.36, "mean_born_charge_e": -2.61}}, "mean_stress_in_the_plane_GPa": 0.0, "anions'_mean_polar_shift_A": 0.264, "vacancies'_and_guest_anions'_sites": [{"what": "anion vacancy", "bonded_sites": ["Ca", "Hf", "Zr"], "nearest_dopant_A": 2.0, "nearest_vacancy_A": 6.9}, {"what": "anion vacancy", "bonded_sites": ["Ca", "Hf", "Zr"], "nearest_dopant_A": 2.0, "nearest_vacancy_A": 6.9}], "effective_polar_frequency_per_cm": 301, "ions'_part_of_the_permittivity_33": {"linear": 20.4, "between fields of ±1 MV/cm": 20.5}, "with_the_ions_clamped": {"e33_C_per_m2": 0.55, "C33_GPa": 420}, "ions'_part_of_e33_C_per_m2": {"linear": -1.75, "between strains of ±0.5%": -1.75}}}, "tetragonal (P4₂/nmc)": {"orientation": "It has its fourfold axis in the film's plane.", "mean_static_permittivity": {"r²SCAN+rVV10": 32.3, "r²SCAN": 34.0, "PBEsol": 33.0, "LDA": 30.8}, "static_permittivity_normal_to_the_film": {"r²SCAN+rVV10": 37.2, "r²SCAN": 41.4, "PBEsol": 38.0, "LDA": 33.7}, "static_permittivity's_principal_values": {"r²SCAN+rVV10": [24.4, 29.9, 42.5], "r²SCAN": [24.4, 30.9, 46.6], "PBEsol": [25.7, 31.3, 42.0], "LDA": [24.8, 29.1, 38.7]}, "mean_optical_permittivity": {"r²SCAN+rVV10": 4.78, "r²SCAN": 4.75, "PBEsol": 5.19, "LDA": 5.2}, "gap_eV": {"r²SCAN+rVV10": 4.46, "r²SCAN": 4.48, "PBEsol": 3.96, "LDA": 3.96, "HSE06": 5.62}, "lattice_constants_A": {"r²SCAN+rVV10": [5.257, 5.045, 5.09], "r²SCAN": [5.272, 5.056, 5.103], "PBEsol": [5.249, 5.039, 5.081], "LDA": [5.201, 5.002, 5.037]}, "share_of_Hf_and_Zr_with_eight_bonds_of_those_that_vacancies_allow": {"r²SCAN+rVV10": 0.4, "r²SCAN": 0.44, "PBEsol": 0.4, "LDA": 0.4}, "what_explains_them_in_r²SCAN+rVV10": {"angles_deg": [90.0, 89.8, 90.0], "volume_per_cation_site_A3": 33.75, "density_g_per_cm3": 7.87, "by_element": {"Ca": {"coordination": 6.6, "bond_A": 2.364, "bader_charge_e": 1.6, "mean_born_charge_e": 2.53, "shift_against_O_pm_per_MV_per_cm": 1.23}, "Hf": {"coordination": 6.5, "bond_A": 2.124, "bader_charge_e": 2.72, "mean_born_charge_e": 5.2, "shift_against_O_pm_per_MV_per_cm": 1.16}, "Zr": {"coordination": 6.7, "bond_A": 2.155, "bader_charge_e": 2.69, "mean_born_charge_e": 5.32, "shift_against_O_pm_per_MV_per_cm": 1.55}, "O": {"coordination": 3.4, "bond_A": 2.146, "bader_charge_e": -1.36, "mean_born_charge_e": -2.63}}, "mean_stress_in_the_plane_GPa": 1.1, "anions'_mean_tetragonal_shift_along_a_b_c_A": [0.24, 0.04, 0.06], "vacancies'_and_guest_anions'_sites": [{"what": "anion vacancy", "bonded_sites": ["Ca", "Hf", "Zr", "Zr"], "nearest_dopant_A": 2.1, "nearest_vacancy_A": 3.3}, {"what": "anion vacancy", "bonded_sites": ["Ca", "Hf", "Hf", "Zr"], "nearest_dopant_A": 2.1, "nearest_vacancy_A": 3.3}], "effective_polar_frequency_per_cm": 244, "ions'_part_of_the_permittivity_33": {"linear": 32.4, "between fields of ±1 MV/cm": 33.5}}}, "monoclinic (P2₁/c)": {"orientation": "It has its long axis (when stress-free) along the film's normal and its twofold axis in the film's plane.", "mean_static_permittivity": {"r²SCAN+rVV10": 18.0, "r²SCAN": 18.4, "PBEsol": 18.9, "LDA": 17.8}, "static_permittivity_normal_to_the_film": {"r²SCAN+rVV10": 15.4, "r²SCAN": 15.9, "PBEsol": 16.1, "LDA": 15.1}, "static_permittivity's_principal_values": {"r²SCAN+rVV10": [15.1, 19.3, 19.5], "r²SCAN": [15.5, 19.8, 20.0], "PBEsol": [15.8, 20.3, 20.5], "LDA": [14.9, 19.0, 19.5]}, "mean_optical_permittivity": {"r²SCAN+rVV10": 4.62, "r²SCAN": 4.59, "PBEsol": 5.0, "LDA": 5.02}, "gap_eV": {"r²SCAN+rVV10": 4.2, "r²SCAN": 4.27, "PBEsol": 3.76, "LDA": 3.72, "HSE06": 5.33}, "lattice_constants_A": {"r²SCAN+rVV10": [5.257, 5.045, 5.289], "r²SCAN": [5.272, 5.056, 5.318], "PBEsol": [5.249, 5.039, 5.296], "LDA": [5.201, 5.002, 5.246]}, "what_explains_them_in_r²SCAN+rVV10": {"angles_deg": [98.6, 90.0, 90.0], "volume_per_cation_site_A3": 34.68, "density_g_per_cm3": 7.658, "by_element": {"Ca": {"coordination": 5.8, "bond_A": 2.279, "bader_charge_e": 1.58, "mean_born_charge_e": 2.56, "shift_against_O_pm_per_MV_per_cm": 0.5}, "Hf": {"coordination": 6.6, "bond_A": 2.12, "bader_charge_e": 2.71, "mean_born_charge_e": 5.12, "shift_against_O_pm_per_MV_per_cm": 0.44}, "Zr": {"coordination": 6.5, "bond_A": 2.132, "bader_charge_e": 2.67, "mean_born_charge_e": 5.19, "shift_against_O_pm_per_MV_per_cm": 0.45}, "O": {"coordination": 3.4, "bond_A": 2.131, "bader_charge_e": -1.35, "mean_born_charge_e": -2.58}}, "mean_stress_in_the_plane_GPa": -1.2, "vacancies'_and_guest_anions'_sites": [{"what": "anion vacancy", "bonded_sites": ["Ca", "Hf", "Zr"], "nearest_dopant_A": 2.1, "nearest_vacancy_A": 7.5}, {"what": "anion vacancy", "bonded_sites": ["Ca", "Hf", "Zr"], "nearest_dopant_A": 2.1, "nearest_vacancy_A": 7.5}], "effective_polar_frequency_per_cm": 345, "ions'_part_of_the_permittivity_33": {"linear": 11.0, "between fields of ±1 MV/cm": 11.0}}}}, "r²SCAN+rVV10_structure_of_the_polar_phase": {"cell_A": [[10.513, 0.0, 0.0], [0.0, 10.09, 0.0], [-0.01, 0.043, 10.208]], "fractional_positions": {"Ca": "0.9882 0.9934 0.9905; 0.7624 0.4896 0.7456", "Hf": "0.9826 0.9889 0.5040; 0.0186 0.7580 0.2502; 0.9804 0.4928 0.5023; 0.0123 0.2588 0.7476; 0.7345 0.7591 0.4974; 0.7319 0.2573 0.5029; 0.4992 0.7637 0.7388; 0.5150 0.7589 0.2497; 0.4918 0.4921 0.0023; 0.4863 0.4874 0.5023; 0.5190 0.2582 0.7507; 0.2641 0.9885 0.2511; 0.2336 0.7570 0.0006; 0.2310 0.7580 0.4988; 0.2522 0.2635 0.9902", "Zr": "0.0149 0.7540 0.7514; 0.9854 0.4859 0.9959; 0.0090 0.2662 0.2668; 0.7657 0.9869 0.7464; 0.7696 0.9946 0.2538; 0.7428 0.7668 0.0181; 0.7660 0.4938 0.2507; 0.7357 0.2567 0.0020; 0.4847 0.9894 0.9966; 0.4829 0.9928 0.4983; 0.5165 0.2579 0.2512; 0.2558 0.9907 0.7540; 0.2664 0.4915 0.7457; 0.2671 0.4920 0.2471; 0.2345 0.2557 0.4985", "O": "0.8563 0.8440 0.8706; 0.8816 0.8489 0.6233; 0.8690 0.8554 0.3775; 0.8795 0.8471 0.1338; 0.9384 0.5897 0.8265; 0.8219 0.5935 0.5524; 0.9367 0.5872 0.3152; 0.8135 0.5851 0.0611; 0.8794 0.3349 0.8827; 0.8843 0.3485 0.6204; 0.8642 0.3558 0.3783; 0.8877 0.3582 0.1311; 0.9286 0.0843 0.7896; 0.8105 0.0817 0.5586; 0.9371 0.0900 0.3233; 0.8229 0.1007 0.0849; 0.6121 0.8613 0.8746; 0.6277 0.8886 0.6251; 0.6138 0.8919 0.3753; 0.6332 0.9003 0.1268; 0.5764 0.6506 0.5840; 0.6839 0.6636 0.3171; 0.5720 0.6582 0.0736; 0.6132 0.3848 0.8808; 0.6247 0.3831 0.6204; 0.6172 0.3957 0.3752; 0.6363 0.3920 0.1271; 0.6741 0.1443 0.8305; 0.5674 0.1517 0.5771; 0.6806 0.1596 0.3252; 0.5618 0.1558 0.0742; 0.3625 0.8563 0.8722; 0.3758 0.8575 0.6215; 0.3651 0.8523 0.3727; 0.3865 0.8557 0.1218; 0.4548 0.5918 0.8237; 0.3260 0.5955 0.5736; 0.4344 0.5896 0.3206; 0.3197 0.5866 0.0687; 0.3716 0.3601 0.8702; 0.3832 0.3529 0.6231; 0.3659 0.3572 0.3730; 0.3888 0.3563 0.1217; 0.4225 0.0949 0.8256; 0.3142 0.0908 0.5745; 0.4292 0.0910 0.3230; 0.3048 0.0896 0.0726; 0.1206 0.8792 0.8706; 0.1307 0.8935 0.6227; 0.1157 0.8928 0.3769; 0.1398 0.8848 0.1303; 0.1916 0.6540 0.8227; 0.0732 0.6541 0.5733; 0.1857 0.6570 0.3240; 0.0739 0.6470 0.0784; 0.1249 0.3928 0.8738; 0.1346 0.3916 0.6250; 0.1157 0.3978 0.3754; 0.1336 0.3553 0.1214; 0.1660 0.1486 0.8451; 0.0679 0.1585 0.5677; 0.1791 0.1570 0.3161"}}, "notes_on_the_results": {"doubts": ["In every method the tetragonal cell has distorted with the cell's own period, and only 40 to 44% of the Hf and Zr that could have eight bonds keep them. That can halve its permittivity."]}, "run_times": ["one phase's search with PET-MAD, and its r²SCAN+rVV10 relaxations in our DFT code, 3 runs (94 atoms): 1,163 to 1,721 s each on 4 vCPUs (AMD EPYC).", "one phase's search with PET-MAD, and its r²SCAN+rVV10 relaxations in our DFT code, 3 runs (94 atoms): 2,036 to 2,954 s each on 8 vCPUs (AMD EPYC).", "one phase's r²SCAN+rVV10 relaxations in our DFT code as a clamped film, with starts and steps from PET-MAD, 3 runs (94 atoms): 216 to 512 s each on 8 vCPUs (Intel Xeon).", "r²SCAN+rVV10 relaxations and responses to fields and strains, for 3 phases, in our DFT code (94 atoms): 4,161 s on 16 vCPUs (Intel Xeon).", "the phases relaxed again in r²SCAN, in our DFT code, with steps from PET-MAD (94 atoms): 206 s on 8 vCPUs (AMD EPYC).", "r²SCAN relaxations and responses to fields and strains, for 3 phases, in our DFT code (94 atoms): 2,339 s on 16 vCPUs (Intel Xeon).", "the phases relaxed again in PBEsol, in our DFT code, with steps from PET-MAD (94 atoms): 280 s on 8 vCPUs (Intel Xeon).", "PBEsol relaxations and responses to fields and strains, for 3 phases, in our DFT code (94 atoms): 1,639 s on 16 vCPUs (Intel Xeon).", "the phases relaxed again in LDA, in our DFT code, with steps from PET-MAD (94 atoms): 227 s on 8 vCPUs (AMD EPYC).", "LDA relaxations and responses to fields and strains, for 3 phases, in our DFT code (94 atoms): 1,071 s on 16 vCPUs (AMD EPYC).", "HSE06 single points in our DFT code, with a search for lower electronic states (94 atoms): 28 s on one H100."]}